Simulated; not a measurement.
{"formula": "Bi2O2(SeO3)", "space_group": "Aem2", "property": "relaxed structure and ground state", "method": {"name": "r²SCAN+D4", "program": "dft", "in_general": "The crystal is relaxed with density functional theory in a plane-wave PAW code, using r²SCAN+D4, with spin. That is r²SCAN, a meta-GGA functional, with the D4 correction for dispersion forces. DFT starts from a learned potential's guess (PET-MAD or PET-OMat) where that lies near the starting structure, and from the starting structure too where the guess goes far. A few collinear magnetic orders are tried wherever a moment survives, and the relaxation keeps the starting symmetry unless such an order lowers it. All this is at 0 K, for perfectly ordered crystals, without zero-point energy, spin–orbit coupling or a Hubbard U. D4 adds an attraction between pairs of atoms, whose strength goes by their elements, their numbers of neighbours and their estimated charges, and a term for triples. For many elements the pairs' strength can change abruptly with the number of neighbours, which put steps of up to 40 meV per atom in the energies of their measured crystals as we scaled the cells. Such steps turned up with Be, Na, Mg, K, Ca, Cr, Mn, Fe, Co, Ni, Rb, Sr, Tc, Ru, Pd, In, Sn, Cs, Ba, Eu, Re, Os, Tl and Pb, though seldom with some of them. Smaller ones, of up to about 7 meV per atom, also turned up with some of the other elements, most often Mo and W.", "caveats": ["Spin–orbit coupling, which is left out, may narrow this gap. In our tests on 266 insulators with bismuth, pooled over methods from PBE and r²SCAN to hybrids and G₀W₀, it took 0.45 eV off the gap in the median, and up to 1.7."]}, "values": {"volume_Å3_per_atom": 15.88, "density_g_per_cm3": 7.54, "formation_energy_eV_per_atom": -1.248, "band_gap_eV": 3.41, "least_direct_gap_eV": 3.42, "magnetic_order": "none"}, "structure": {"cell": {"a": 11.376, "b": 16.286, "c": 5.484}, "sites": [["Bi", "4c", 0.1197, 0.25, 0], ["Bi", "4c", 0.3778, 0.25, 0.4668], ["Bi", "8d", 0.1105, 0.0851, 0.4624], ["Se", "8d", 0.3594, 0.0859, 0.9527], ["O", "4a", 0, 0, 0.2491], ["O", "4c", 0.2043, 0.25, 0.3605], ["O", "8d", 0.0119, 0.1621, 0.1916], ["O", "8d", 0.2312, 0.0549, 0.0806], ["O", "8d", 0.3018, 0.1563, 0.751], ["O", "8d", 0.4213, 0.1465, 0.1704]], "relaxed_in": "r²SCAN+D4", "starting_structure": "a measured one from the Crystallography Open Database", "before_relaxation": {"space_group": "Aem2", "cell": {"a": 11.425, "b": 16.244, "c": 5.487}, "sites": [["Bi", "4c", 0.1211, 0.25, 0], ["Bi", "4c", 0.3767, 0.25, 0.4642], ["Bi", "8d", 0.1106, 0.0854, 0.4611], ["Se", "8d", 0.3582, 0.0867, 0.9544], ["O", "4a", 0, 0, 0.2511], ["O", "4c", 0.2027, 0.25, 0.3631], ["O", "8d", 0.0123, 0.1619, 0.1891], ["O", "8d", 0.2312, 0.0565, 0.0801], ["O", "8d", 0.3046, 0.155, 0.7471], ["O", "8d", 0.4191, 0.1487, 0.1661]]}}, "measured": ["Measured at an unlisted temperature: a = 11.425 Å, b = 16.244 Å and c = 5.487 Å (Rademacher et al., Zeitschrift für Kristallographie - New Crystal Structures 216, 29, 2001; COD 8100904). The relaxed volume is 0.2% smaller. In the measured cell, the relaxed fractional coordinates put every atom within 0.05 Å of its measured place."], "notes_on_the_results": {"notes": ["Relaxed Bi₂O₂(SeO₃): space group Aem2, 32 atoms in the primitive cell, 15.88 Å³ per atom, 7.54 g/cm³", "Neighbours: Bi1 has 7 O (3 at 2.16 to 2.20 and 4 at 2.67 to 2.91 Å) [BiO₃ trigonal pyramid; 2 more O at 3.45 Å]. Bi2 has 5 O (1 at 2.06, 2 at 2.35 and 2 at 2.39 Å). Bi3 has 8 O at 2.21 to 2.94 Å. Se has 3 O (2 at 1.70 and 1 at 1.72 Å) [SeO₃ trigonal pyramid]. O1 has 4 Bi (2 at 2.21 and 2 at 2.44 Å). O2 has 4 Bi (1 at 2.06, 1 at 2.20 and 2 at 2.94 Å, the nearest two 132° apart). O3 has 4 Bi (3 at 2.16 to 2.26 and 1 at 2.67 Å). O4 has 1 Se at 1.70 Å and 2 Bi at 2.55 and 2.74 Å. O5 has 1 Se at 1.72 Å and 3 Bi (1 at 2.35, 1 at 2.91 and 1 at 2.93 Å). O6 has 1 Se at 1.70 Å and 1 Bi at 2.39 Å (Se–O–Bi 143°). The shortest Bi–Bi distance is 3.70 Å.", "The strongest bonds, judged by their lengths, form layers, and the shortest contact between those is Bi–O at 3.05 Å.", "Formation energy: −1.248 eV per atom, from rhombohedral Bi (space group R-3m), trigonal Se (space group P3_121) and O₂ molecules.", "Magnetism: no moments survive from a start with parallel spins.", "Band gap (r²SCAN+D4): 3.41 eV, indirect, from the zone-boundary point k = (0.5, 1, 0) to the zone-boundary point k = (0.5, 0, 0). The least direct gap is 3.42 eV, at the zone-boundary point k = (0.5, 1, 0). Spin–orbit coupling, which is left out, may narrow this gap. In our tests on 266 insulators with bismuth, pooled over methods from PBE and r²SCAN to hybrids and G₀W₀, it took 0.45 eV off the gap in the median, and up to 1.7. Here k is in the reciprocal axes of the conventional cell."]}, "run_times": {"this_calculation": ["The learned potential PET-MAD, first guess at the structure, which DFT may not use (32 atoms): 16 s on 4 vCPUs (AMD EPYC).", "r²SCAN+D4 single point (32 atoms, 16 k-points, spin-polarised): 50 s on 4 vCPUs (Intel Xeon 6975P-C).", "r²SCAN+D4 relaxation (32 atoms, 16 k-points, 10 steps): 2.2 min on 4 vCPUs (Intel Xeon Platinum 8488C).", "r²SCAN+D4 relaxation (32 atoms, 96 k-points, 2 steps): 28 s on 16 vCPUs (AMD EPYC).", "r²SCAN+D4 single point with band energies, 2 runs (32 atoms, 24 k-points): 30 s (bands at 10 k-points) and 96 s (bands at 49 k-points) on 4 vCPUs (Intel Xeon).", "r²SCAN+D4 single point with band energies (32 atoms, 24 k-points, bands at 33 k-points): 39 s on 16 vCPUs (Intel Xeon).", "Together these used 40 vCPU-minutes."]}}